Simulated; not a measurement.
{"formula": "Ca3IrCu", "space_group": "Pmmn", "property": "plasma frequency and Fermi velocity", "method": {"name": "r²SCAN", "program": "The DFT code and BoltzTraP2 26.3.1", "known_error": "In our tests on 28 metals, its plasma frequencies missed the measured ones by 13% in the median and were mostly too high, most of all in the magnets Fe and FeSn, at 1.7 and 2.6 times the measured."}, "notes": ["BoltzTraP2 interpolated the bands from 968 irreducible k-points. The sums over the Fermi surface are at 300 K, without spin–orbit coupling. The plasma frequency is Drude's, unscreened. All electrons are taken to have one mean free path λ, which isn't calculated. Correlations that make electrons heavier are left out."], "values": {"plasma_frequency_eV": 2.87, "rms_fermi_velocity_1e5_m_per_s": 4.97, "resistivity_times_mean_free_path_1e-16_ohm_m2": 31.3, "lowest_plasma_frequency_eV": 2.37, "highest_plasma_frequency_eV": 3.39, "resistivity_times_mean_free_path_along_best_axis_1e-16_ohm_m2": 22.7, "resistivity_times_mean_free_path_along_worst_axis_1e-16_ohm_m2": 42.6}, "structure": {"origin_choice": 2, "cell": {"a": 4.318, "b": 8.95, "c": 6.464}, "sites": [["Ca", "2a", 0.25, 0.25, 0.2343], ["Ca", "4e", 0.25, 0.0533, 0.7112], ["Ir", "2b", 0.25, 0.75, 0.461], ["Cu", "2b", 0.25, 0.75, 0.0841]], "relaxed_in": "r²SCAN", "starting_structure": "a calculated one from the Alexandria database"}, "ground_state": {"method": "r²SCAN", "program": "dft", "energy_above_hull_meV_per_atom": 48, "magnetic_order": "none"}, "notes_on_the_results": {"notes": ["The plasma frequency is 3.39 eV along c, 2.76 along a and 2.37 along b, with a root mean square of 2.87. On their own k-mesh, these sums have 0.32 states per eV and atom at the Fermi level.", "The resistivity times λ is 22.7 × 10⁻¹⁶ Ω m² along c, 35.3 along a and 42.6 along b, with a harmonic mean of 31.3."]}, "run_times": {"this_property": ["r²SCAN single point with band energies, 7 runs (10 atoms, 200 k-points): from 10 s (bands at 160 k-points) to 28 s (bands at 968 k-points) on 16 vCPUs, summing to 1.9 min.", "BoltzTraP2, band interpolation and Boltzmann transport, 4 runs (10 atoms): from 3 s (6 bands, 69 irreducible k-points) to 8 s (6 bands, 968 irreducible k-points) on 4 vCPUs (AMD EPYC), summing to 20 s.", "Together these used 31 vCPU-minutes."]}}